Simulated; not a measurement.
{"formula": "KTaV2O8", "space_group": "Pnma", "property": "refractive index and optical absorption", "method": {"name": "r²SCAN by independent particles, moved to HSE06's gap, without excitons, local fields, phonons or spin–orbit coupling", "program": "dft", "known_error": "In our tests on 54 crystals with direct gaps over 1.2 eV, it missed the refractive index measured below the gap by 3% on average, while Abbe numbers were about a quarter too high, and absorption near the edge was often only half the measured."}, "notes": ["The onsets share the error of HSE06's gap. In our tests on 35 oxides of early transition metals to which it gave over 4 eV, HSE06's gap was always wider than the measured one, mostly an edge of absorption, by 1.0 eV on average.", "Coordinates of k are in the reciprocal axes of the conventional cell.", "The remaining notes are on the crystal's structure and ground state.", "In a chromate or an alkali metal's vanadate, the gap in r²SCAN can be too wide, as four were by 15 to 23% in our tests."], "structure": {"cell": {"a": 15.111, "b": 5.583, "c": 8.632}, "sites": [["K", "4c", 0.1249, 0.25, 0.0498], ["Ta", "4c", 0.3786, 0.25, 0.1763], ["V", "4c", 0.2122, 0.25, 0.4766], ["V", "4c", 0.4765, 0.25, 0.7867], ["O", "4c", 0.1306, 0.25, 0.3578], ["O", "4c", 0.3109, 0.25, 0.3697], ["O", "4c", 0.3936, 0.25, 0.6698], ["O", "4c", 0.4429, 0.25, 0.9782], ["O", "8d", 0.0432, 0.0014, 0.759], ["O", "8d", 0.2044, 0.5075, 0.5905]], "relaxed_in": "r²SCAN", "starting_structure": "a calculated one from the Materials Project"}, "values": {"refractive_index_at_long_wavelengths": 2.0, "electronic_permittivity": 4.01, "refractive_index_at_589_nm": 2.07, "refractive_index_at_589_nm_by_polarisation": {"along a": 2.08, "along b": 2.04, "along c": 2.08}, "birefringence_at_long_wavelengths": 0.039, "birefringence_at_589_nm": 0.036, "abbe_number": 21, "onset_of_direct_absorption_at_1_per_μm_eV": 4.36, "onset_above_band_gap_eV": 0.1, "onset_of_direct_absorption_at_10_per_μm_eV": 4.58, "direct_absorption_at_589_nm_per_μm": 0, "efficiency_of_an_ideal_solar_cell_0.5_μm_thick_by_direct_absorption_percent": 0.0}, "ground_state": {"method": "r²SCAN", "program": "dft", "energy_above_hull_meV_per_atom": 0, "magnetic_order": "none"}, "notes_on_the_results": {"notes": ["Every transition is moved up by 1.10 eV, which makes the least direct gap 4.32 eV, as in HSE06. The band gap in HSE06 is 4.26 eV, and without phonons nothing is absorbed between the two.", "The transition across r²SCAN's least direct gap, at a point near k = (0, 0.3, 0), is weak: its Kane energy 2|p|²/m is 0.02 eV, as a mean over polarisations (0.00 along a, 0.05 along b and 0.00 along c). The first transition at that point whose mean Kane energy is 1 eV or more lies 1.16 eV higher.", "The polarisations' onsets lie close together: their spread, from where one reaches 1 per μm to where all do, is 0.03 eV.", "Up to 11 eV, the mean ε₂, smoothed by 0.1 eV, has peaks of 6.3 at 5.6 eV and 5.9 at 6.1 eV."]}, "run_times": {"this_property": ["HSE06 single point with band energies (48 atoms, 8 k-points, bands at 9 k-points): 52 s on 32 vCPUs (AMD EPYC).", "r²SCAN single point with independent-particle optics (48 atoms, 30 k-points, 403 bands, k·p interpolation between the k-points): 93 s on 16 vCPUs (Intel Xeon).", "r²SCAN single point with independent-particle optics (48 atoms, 30 k-points, 1 k-point for the optics, 137 empty bands): 25 s on 16 vCPUs (AMD EPYC).", "Together these used 59 vCPU-minutes."]}}